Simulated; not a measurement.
{"formula": "LiGaO2", "space_group": "Pna2_1", "property": "relaxed structure and ground state", "method": {"name": "vdW-DF2", "program": "VASP 6.6.1", "in_general": "The crystal is relaxed with density functional theory in VASP, a plane-wave PAW code, using vdW-DF2, a nonlocal van der Waals functional, with spin. DFT starts from a learned potential's guess (PET-MAD or PET-OMat) where that lies near the starting structure, and from the starting structure too where the guess goes far. A few collinear magnetic orders are tried wherever a moment survives, and the relaxation keeps the starting symmetry unless such an order lowers it. All this is at 0 K, for perfectly ordered crystals, without zero-point energy, spin–orbit coupling or a Hubbard U. VASP gives the energies, forces and stresses, and our own optimiser moves the atoms and the cell, with the stress corrected for the finite cutoff."}, "values": {"volume_Å3_per_atom": 11.51, "density_g_per_cm3": 3.92, "formation_energy_eV_per_atom": -2.229, "band_gap_eV": 2.96, "least_direct_gap_eV": 2.96, "magnetic_order": "none"}, "structure": {"cell": {"a": 5.522, "b": 6.464, "c": 5.158}, "sites": [["Li", "4a", 0.0823, 0.1248, 0], ["Ga", "4a", 0.0839, 0.6257, -0.0033], ["O", "4a", 0.0719, 0.6154, 0.627], ["O", "4a", 0.0892, 0.1349, 0.6094]], "relaxed_in": "vdW-DF2", "starting_structure": "a measured one from the Crystallography Open Database", "before_relaxation": {"space_group": "Pna2_1", "cell": {"a": 5.395, "b": 6.367, "c": 5.005}, "sites": [["Li", "4a", 0.082, 0.128, 0], ["Ga", "4a", 0.0823, 0.6263, 0.01], ["O", "4a", 0.0682, 0.6117, 0.6405], ["O", "4a", 0.0931, 0.1376, 0.6163]]}}, "measured": ["Measured at an unlisted temperature: a = 5.395 Å, b = 6.367 Å and c = 5.005 Å (Inorganic Materials (USSR) 37, 281, 2001; COD 1526802). The relaxed volume is 7.1% larger. In the measured cell, the relaxed fractional coordinates put every atom within 0.05 Å of its measured place."], "notes_on_the_results": {"notes": ["Relaxed LiGaO₂: space group Pna2_1, 16 atoms in the primitive cell, 11.51 Å³ per atom, 3.92 g/cm³", "Neighbours: Li has 4 O (1 at 1.99, 1 at 2.01 and 2 at 2.02 Å) [LiO₄ tetrahedron, angles 108 to 114°]. Ga has 4 O (2 at 1.90 and 2 at 1.91 Å) [GaO₄ tetrahedron]. O1 has 2 Ga at 1.90 and 1.91 Å and 2 Li at 1.99 and 2.02 Å. O2 has 2 Ga at 1.90 and 1.91 Å and 2 Li at 2.01 and 2.02 Å. The shortest Li–Ga distance is 3.16 Å, Li–Li 3.17 Å and Ga–Ga 3.19 Å.", "Formation energy: −2.229 eV per atom, from bcc Li (space group Im-3m), α-Ga (space group Cmce) and O₂ molecules.", "Magnetism: no moments survive from a start with parallel spins.", "Band gap (vdW-DF2): 2.96 eV, direct, at Γ."]}, "run_times": {"this_calculation": ["VASP, vdW-DF2 single point, 2 runs (16 atoms): 34 s (36 k-points, spin-polarised, light settings) and 53 s (120 k-points) on 32 vCPUs (AMD EPYC).", "The learned potential PET-OMat, finite-difference Hessian to precondition DFT's relaxation (16 atoms): 10 s on 4 vCPUs (AMD EPYC).", "VASP, vdW-DF2 relaxation (16 atoms, 36 k-points, 3 steps): 80 s on 32 vCPUs (Intel Xeon).", "VASP, vdW-DF2 single point with band energies (16 atoms, 48 k-points, bands at 97 k-points): 76 s on 32 vCPUs (AMD EPYC).", "Together these used 2.2 vCPU-hours."]}}